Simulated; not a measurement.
{"formula": "LuAgSi", "space_group": "P-62m", "property": "plasma frequency and Fermi velocity", "method": {"name": "r²SCAN", "program": "The DFT code and BoltzTraP2 26.3.1", "known_error": "In our tests on 28 metals, its plasma frequencies missed the measured ones by 13% in the median and were mostly too high, most of all in the magnets Fe and FeSn, at 1.7 and 2.6 times the measured."}, "notes": ["BoltzTraP2 interpolated the bands from 288 irreducible k-points. The sums over the Fermi surface are at 300 K, without spin–orbit coupling. The plasma frequency is Drude's, unscreened. All electrons are taken to have one mean free path λ, which isn't calculated. Correlations that make electrons heavier are left out."], "caution": "The crystal's structure or ground state is in some doubt; see the notes after the results.", "structure": {"cell": {"a": 6.908, "c": 4.108}, "sites": [["Lu", "3f", 0.4188, 0, 0], ["Ag", "3g", 0.7488, 0, 0.5], ["Si", "1a", 0, 0, 0], ["Si", "2d", "1/3", "2/3", 0.5]], "relaxed_in": "r²SCAN", "starting_structure": "a calculated one from the Materials Project"}, "values": {"plasma_frequency_eV": 1.56, "rms_fermi_velocity_1e5_m_per_s": 3.73, "resistivity_times_mean_free_path_1e-16_ohm_m2": 80.1, "lowest_plasma_frequency_eV": 1.25, "highest_plasma_frequency_eV": 2.03, "resistivity_times_mean_free_path_along_best_axis_1e-16_ohm_m2": 54.3, "resistivity_times_mean_free_path_along_worst_axis_1e-16_ohm_m2": 105}, "ground_state": {"method": "r²SCAN", "program": "dft", "energy_above_hull_meV_per_atom": 0, "magnetic_order": "none"}, "notes_on_the_results": {"notes": ["The plasma frequency is 1.25 eV in the ab plane and 2.03 along c, with a root mean square of 1.56. On their own k-mesh, these sums have 0.13 states per eV and atom at the Fermi level.", "The resistivity times λ is 105 × 10⁻¹⁶ Ω m² in the ab plane and 54.3 along c, with a harmonic mean of 80.1.", "The remaining notes are on the crystal's structure and ground state.", "Learned potentials relaxed some other structures of this formula and put them higher, and DFT didn't calculate them, so one may still be lower."]}, "run_times": {"this_property": ["r²SCAN single point with band energies (9 atoms, 360 k-points, bands at 48 k-points): 22 s on 4 vCPUs (AMD EPYC).", "r²SCAN single point with band energies, 4 runs (9 atoms, 360 k-points): from 15 s (bands at 126 k-points) to 20 s (bands at 320 k-points) on 16 vCPUs (AMD EPYC), summing to 73 s.", "BoltzTraP2, band interpolation and Boltzmann transport, 3 runs (9 atoms, 5 bands): from 3 s (126 irreducible k-points) to 4 s (48 irreducible k-points) on 4 vCPUs (Intel Xeon), summing to 10 s.", "Together these used 22 vCPU-minutes."]}}